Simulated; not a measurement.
{"material": "amorphous SiO₂/largely crystalline HfO₂ with an oxide layer of 75% P and 25% Al", "family": "dipole layers between amorphous silica and largely crystalline hafnia", "design": {"dopant": "P", "codopant": "Al", "share": 25}, "added_cations_1e14_per_cm2": {"Al": 1.81, "P": 5.44}, "method": "Learned potentials made this structure. NEP89 quenched the two films, and PET-MAD relaxed them, and then, with every mass set to 25 u, melted the middle of the stack at 5000 K, held it at 3200 K for 4.5 ps, cooled it to 1400 K in 9 ps and then to 100 K, and relaxed it. r²SCAN at 500 eV (PAW, Γ point, dipole correction) then relaxed it for up to 12 steps, towards 0.12 eV/Å. Atoms tagged 0 stayed where the potentials put them, and those tagged 2 moved as one body. The undoped stacks' and crystalline oxides' values were calculated beforehand in the DFT code, with the same PAW files. A threshold shift is the vacuum step of a blank, which is the same stack with a layer of HfO₂, less this stack's. In trials with P alone, no chain of bonds joined the silica to the hafnia in 3 of 16 cells. The shift of such a cell is that of two separate faces with the oxide between them, and not of a bonded gate stack.", "check_against_measurements": "This method missed its check: for six elements, differences between mean shifts were 0.32 V off, where 0.25 was allowed and predicting no change gives 0.44. That supports a large change's direction, and not its size. The other quantities are unchecked. Measured with Al alone, in other stacks: +40 mV for each 10¹⁴/cm² (Suarez-Segovia et al., IEEE Electron Device Letters), and +0.12 V for 0.56 nm of its oxide (Zheng et al., IEEE Transactions on Electron Devices, 2022). No measured shift was compared for P.", "limits": "There is no silicon channel, gate metal or fixed charge, and the layer was put at the interface by hand. The potentials have no explicit long-range electrostatics. PET-MAD's energies favour large dipoles more than r²SCAN's do, so it probably exaggerates differences between layers. The slab's free faces can set its gap. The melt's height is fixed by an assumed volume for each oxide, which the added thickness mostly repeats.", "note": "This is one small glass. Its step scatters from glass to glass by 0.6 to 1.2 V, depending on the layer, so only the mean of many is a prediction. A state's shares are as the DFT code divides it among the atoms, and another division would give other shares.", "zero_of_the_shifts": "The blank only adds HfO₂ to HfO₂, which should shift nothing, yet its vacuum step lies 0.26 ± 0.05 V from that of the stack with no layer, for an unknown cause. So the zero of these shifts is unsure by about that much, and those from the blank were mostly more negative than the measured ones.", "threshold_shift_of_all_cells_V": {"mean": -0.291, "standard_error": 0.093, "cells": 126, "mean_from_the_stack_with_no_layer": -0.027}, "r2SCAN": {"vacuum_step_hafnia_less_silica_eV": -0.155, "slab_gap_eV": 4.179, "highest_filled_state_shares": {"Si": 0.0, "O": 0.96, "Hf": 0.04, "P": 0.0, "Al": 0.0}, "lowest_empty_state_shares": {"Si": 0.13, "O": 0.6, "Hf": 0.22, "P": 0.02, "Al": 0.02}, "threshold_shift_V": -1.092, "largest_force_left_eV_per_angstrom": 0.115, "dopants": {"Al": {"effective_coordination_number": 3.88, "oxygen_bond_angstrom": 1.755, "share_of_its_oxygens_on_Si": 0.38, "share_of_its_oxygens_on_Hf": 0.12}, "P": {"effective_coordination_number": 3.9, "oxygen_bond_angstrom": 1.536, "share_of_its_oxygens_on_Si": 0.13, "share_of_its_oxygens_on_Hf": 0.57}}, "Si_O_Si_bridges": 45, "oxygens_on_one_Si": 6, "O_O_bonds": 0}, "structure_from_the_learned_potentials": {"cell_angstrom": [10.5, 10.5, 30.0], "elements": "Si O O O O O O Si O Si O O Si O Si Si O O O O O O O Si O Si Si Si O Si O O Si O Si O O O Si Si O O O O O O Si Si O O O O O O Si Si O O O O O Si Si O O O O Si O Si O Si Hf O O Hf O O Hf Hf Hf O O Hf O O Hf O O O O O O Hf Hf O O Hf O O O O O O O O Hf O O Hf O O Hf Hf O O Hf O O O O O O Hf O Hf O O O Hf O O O Hf Hf Hf Hf O O O O O Hf Hf P O O P O O Al O O Al O O O O O O P O O O P O P O O P", "tags": "11101010101011101001100101010110001111101001011000011100110100110100000121111222111222112121221211121112111222122122121122212111121221212121222211111111111111111111111111", "positions_angstrom": [[8.285, 3.522, 11.633], [2.685, 10.102, 11.436], [1.071, 5.774, 13.726], [4.388, 4.452, 6.17], [1.806, 7.392, 11.781], [7.135, 4.186, 6.103], [1.836, 2.178, 11.841], [8.097, 5.47, 6.479], [7.072, 2.517, 12.08], [2.338, 1.19, 5.915], [6.149, 1.574, 9.886], [5.652, 2.505, 7.548], [5.654, 7.368, 9.738], [7.051, 6.55, 9.94], [7.975, 5.099, 14.129], [0.326, 8.301, 8.54], [8.187, 10.152, 10.544], [5.387, 7.601, 8.148], [7.51, 8.94, 7.081], [4.497, 1.543, 11.93], [3.153, 5.159, 12.248], [2.685, 3.723, 7.883], [7.8, 0.941, 7.672], [0.721, 3.123, 11.066], [9.202, 10.196, 5.526], [5.69, 2.423, 11.212], [0.176, 9.542, 5.857], [1.695, 5.815, 12.215], [9.549, 5.746, 5.778], [3.031, 1.207, 11.269], [8.249, 8.196, 11.898], [5.148, 8.707, 5.886], [6.307, 1.23, 8.32], [0.181, 9.492, 7.472], [1.65, 8.88, 11.094], [5.151, 3.965, 11.06], [9.565, 8.129, 9.525], [4.437, 6.463, 10.313], [7.362, 5.157, 9.18], [5.132, 10.328, 6.142], [8.35, 4.838, 12.567], [1.743, 5.409, 5.942], [5.978, 4.854, 8.384], [0.857, 4.753, 11.307], [0.517, 6.892, 7.75], [3.261, 1.65, 9.706], [4.593, 5.421, 11.57], [0.481, 6.482, 6.176], [0.49, 7.967, 5.39], [2.345, 2.781, 5.457], [3.814, 0.568, 5.597], [5.849, 8.732, 10.691], [1.615, 8.638, 9.488], [9.721, 2.76, 11.579], [2.765, 4.144, 6.312], [6.256, 7.944, 6.818], [7.897, 3.998, 10.141], [7.29, 6.482, 14.529], [8.501, 5.274, 8.054], [6.425, 3.235, 17.073], [6.557, 0.323, 5.48], [7.849, 10.387, 6.41], [7.121, 9.336, 11.489], [0.173, 9.424, 11.544], [1.267, 0.123, 5.285], [0.934, 2.756, 9.497], [5.297, 0.058, 7.768], [2.272, 2.344, 8.628], [1.971, 1.234, 7.498], [5.749, 4.013, 6.994], [7.004, 6.656, 6.199], [9.289, 8.96, 10.873], [9.992, 2.157, 24.28], [2.668, 7.827, 16.744], [7.141, 3.978, 21.12], [0.84, 5.38, 20.458], [0.141, 7.283, 15.456], [3.594, 3.905, 24.706], [2.152, 7.404, 23.184], [4.742, 5.654, 24.272], [1.69, 3.769, 17.616], [5.165, 1.105, 19.347], [1.638, 7.376, 20.879], [9.99, 5.656, 24.288], [5.992, 5.655, 22.688], [6.034, 0.404, 24.654], [1.267, 2.146, 20.426], [2.04, 3.879, 21.152], [8.842, 7.407, 24.715], [1.5, 10.332, 15.167], [8.846, 0.413, 24.714], [10.329, 0.714, 19.846], [8.843, 3.904, 24.71], [4.741, 9.151, 24.278], [0.841, 9.299, 20.368], [0.742, 9.149, 22.703], [6.997, 10.285, 12.852], [5.193, 4.703, 17.857], [1.935, 5.589, 18.774], [0.785, 3.907, 24.653], [7.218, 7.219, 20.959], [6.721, 5.853, 18.791], [9.57, 5.933, 19.947], [3.27, 9.153, 22.89], [0.413, 3.576, 19.255], [1.979, 0.342, 21.094], [0.858, 8.814, 16.637], [8.521, 2.157, 22.891], [0.786, 0.406, 24.653], [7.407, 7.406, 23.181], [3.561, 4.065, 17.097], [3.594, 7.404, 24.705], [9.993, 9.155, 24.29], [5.915, 5.668, 20.669], [8.52, 9.158, 22.904], [3.266, 5.654, 22.889], [8.465, 0.224, 19.466], [0.748, 2.155, 22.697], [5.082, 3.912, 19.632], [7.375, 0.647, 21.004], [0.74, 5.659, 22.701], [3.272, 2.153, 22.896], [6.035, 3.911, 24.653], [6.191, 2.294, 20.547], [3.594, 0.402, 24.709], [2.915, 7.327, 19.138], [8.049, 7.82, 17.226], [2.544, 2.082, 18.866], [4.223, 6.587, 20.369], [7.408, 0.407, 23.186], [9.175, 8.912, 19.909], [8.519, 5.657, 22.9], [6.034, 7.401, 24.649], [8.27, 7.113, 19.268], [7.405, 3.907, 23.181], [3.666, 0.41, 18.361], [4.741, 2.154, 24.285], [0.811, 8.274, 18.55], [5.995, 2.161, 22.702], [4.506, 6.744, 17.773], [0.784, 7.406, 24.662], [5.995, 9.15, 22.696], [2.156, 3.904, 23.18], [2.157, 0.403, 23.182], [7.991, 3.014, 17.6], [8.741, 4.265, 17.638], [8.328, 2.0, 16.47], [8.119, 9.256, 16.768], [6.129, 0.893, 14.86], [7.125, 3.806, 14.571], [5.747, 7.088, 14.074], [4.57, 6.93, 15.362], [7.801, 2.247, 18.951], [6.9, 2.382, 15.457], [1.048, 5.04, 16.13], [5.461, 6.191, 12.656], [1.268, 2.241, 16.206], [5.49, 8.906, 14.094], [4.797, 9.097, 16.893], [9.552, 9.748, 16.665], [4.211, 7.744, 16.601], [1.597, 0.085, 17.518], [9.454, 5.123, 14.868], [7.591, 9.431, 15.259], [1.956, 0.88, 16.188], [3.016, 9.318, 19.383], [0.306, 5.815, 15.08], [7.391, 10.154, 17.767], [3.483, 1.04, 16.358], [6.481, 10.026, 14.296]]}, "structure_after_r2SCAN": {"cell_angstrom": [10.5, 10.5, 30.0], "elements": "Si O O O O O O Si O Si O O Si O Si Si O O O O O O O Si O Si Si Si O Si O O Si O Si O O O Si Si O O O O O O Si Si O O O O O O Si Si O O O O O Si Si O O O O Si O Si O Si Hf O O Hf O O Hf Hf Hf O O Hf O O Hf O O O O O O Hf Hf O O Hf O O O O O O O O Hf O O Hf O O Hf Hf O O Hf O O O O O O Hf O Hf O O O Hf O O O Hf Hf Hf Hf O O O O O Hf Hf P O O P O O Al O O Al O O O O O O P O O O P O P O O P", "tags": "11101010101011101001100101010110001111101001011000011100110100110100000121111222111222112121221211121112111222122122121122212111121221212121222211111111111111111111111111", "positions_angstrom": [[8.256, 3.396, 11.602], [2.656, 10.03, 11.443], [1.072, 5.569, 13.786], [4.388, 4.452, 6.17], [1.744, 7.311, 11.844], [7.135, 4.186, 6.103], [1.806, 2.1, 11.826], [8.097, 5.47, 6.479], [7.051, 2.382, 12.035], [2.338, 1.19, 5.915], [6.115, 1.521, 9.874], [5.652, 2.505, 7.548], [5.643, 7.312, 9.739], [7.054, 6.518, 9.936], [7.962, 4.749, 14.192], [0.326, 8.301, 8.54], [8.129, 10.097, 10.643], [5.387, 7.601, 8.148], [7.51, 8.94, 7.081], [4.468, 1.447, 11.922], [3.151, 5.116, 12.262], [2.685, 3.723, 7.883], [7.8, 0.941, 7.672], [0.702, 3.058, 11.06], [9.202, 10.196, 5.526], [5.652, 2.334, 11.21], [0.176, 9.542, 5.857], [1.671, 5.721, 12.274], [9.549, 5.746, 5.778], [3.004, 1.132, 11.261], [8.249, 8.072, 11.883], [5.148, 8.707, 5.886], [6.307, 1.23, 8.32], [0.181, 9.492, 7.472], [1.619, 8.798, 11.135], [5.108, 3.868, 11.044], [9.537, 8.167, 9.491], [4.448, 6.382, 10.315], [7.368, 5.128, 9.184], [5.132, 10.328, 6.142], [8.288, 4.654, 12.598], [1.743, 5.409, 5.942], [5.978, 4.854, 8.384], [0.839, 4.676, 11.337], [0.517, 6.892, 7.75], [3.239, 1.613, 9.705], [4.59, 5.334, 11.572], [0.481, 6.482, 6.176], [0.49, 7.967, 5.39], [2.345, 2.781, 5.457], [3.814, 0.568, 5.597], [5.82, 8.652, 10.718], [1.598, 8.575, 9.521], [9.699, 2.657, 11.522], [2.765, 4.144, 6.312], [6.256, 7.944, 6.818], [7.876, 3.946, 10.129], [7.285, 6.119, 14.645], [8.501, 5.274, 8.054], [6.385, 2.842, 17.113], [6.557, 0.323, 5.48], [7.849, 10.387, 6.41], [7.092, 9.202, 11.551], [0.145, 9.358, 11.564], [1.267, 0.123, 5.285], [0.932, 2.745, 9.482], [5.297, 0.058, 7.768], [2.272, 2.344, 8.628], [1.971, 1.234, 7.498], [5.749, 4.013, 6.994], [7.004, 6.656, 6.199], [9.26, 8.914, 10.889], [9.912, 1.655, 24.346], [2.587, 7.387, 16.678], [7.068, 3.47, 21.18], [0.741, 4.889, 20.536], [-0.01, 6.826, 15.601], [3.514, 3.404, 24.772], [2.071, 6.903, 23.251], [4.662, 5.152, 24.339], [1.608, 3.31, 17.7], [5.079, 0.642, 19.392], [1.559, 6.885, 20.944], [9.91, 5.154, 24.354], [5.912, 5.153, 22.754], [5.954, -0.098, 24.72], [1.185, 1.657, 20.505], [1.958, 3.392, 21.219], [8.762, 6.906, 24.781], [1.369, 9.891, 15.252], [8.765, -0.089, 24.78], [10.241, 0.24, 19.937], [8.763, 3.403, 24.776], [4.66, 8.65, 24.344], [0.744, 8.816, 20.447], [0.661, 8.648, 22.769], [6.922, 10.048, 12.962], [5.102, 4.233, 17.936], [1.842, 5.118, 18.844], [0.705, 3.406, 24.719], [7.154, 6.72, 21.016], [6.629, 5.389, 18.834], [9.491, 5.487, 19.996], [3.189, 8.651, 22.957], [0.321, 3.099, 19.342], [1.902, -0.153, 21.148], [0.78, 8.354, 16.725], [8.441, 1.656, 22.957], [0.705, -0.096, 24.719], [7.327, 6.905, 23.247], [3.48, 3.566, 17.177], [3.513, 6.902, 24.771], [9.912, 8.654, 24.356], [5.857, 5.169, 20.741], [8.44, 8.657, 22.97], [3.186, 5.153, 22.955], [8.393, -0.229, 19.522], [0.668, 1.653, 22.763], [5.01, 3.435, 19.7], [7.306, 0.176, 21.058], [0.66, 5.157, 22.767], [3.192, 1.652, 22.962], [5.954, 3.409, 24.719], [6.1, 1.805, 20.63], [3.514, -0.099, 24.775], [2.85, 6.841, 19.235], [7.875, 7.405, 17.266], [2.452, 1.616, 18.935], [4.163, 6.087, 20.43], [7.328, -0.094, 23.252], [9.083, 8.447, 19.939], [8.439, 5.156, 22.966], [5.953, 6.899, 24.715], [8.172, 6.642, 19.32], [7.325, 3.406, 23.247], [3.582, -0.068, 18.424], [4.66, 1.653, 24.351], [0.748, 7.799, 18.612], [5.914, 1.659, 22.769], [4.367, 6.257, 17.801], [0.704, 6.905, 24.729], [5.914, 8.649, 22.762], [2.076, 3.402, 23.246], [2.077, -0.098, 23.248], [7.951, 2.584, 17.655], [8.728, 3.819, 17.694], [8.278, 1.592, 16.5], [8.017, 8.846, 16.849], [6.026, 0.557, 14.978], [7.126, 3.432, 14.589], [5.768, 6.774, 14.164], [4.568, 6.524, 15.402], [7.733, 1.794, 18.983], [6.86, 2.034, 15.513], [1.062, 4.594, 16.12], [5.52, 6.032, 12.65], [1.168, 1.784, 16.296], [5.448, 8.578, 14.164], [4.715, 8.627, 16.997], [9.465, 9.292, 16.796], [4.127, 7.29, 16.646], [1.498, -0.373, 17.608], [9.479, 4.658, 14.84], [7.543, 9.108, 15.317], [1.846, 0.422, 16.275], [2.938, 8.832, 19.433], [0.285, 5.409, 15.134], [7.281, 9.757, 17.822], [3.374, 0.56, 16.421], [6.413, 9.71, 14.395]]}, "run_times": ["melt and quench of 2 cells with the learned potential PET-MAD, 64 runs (170 atoms): 2,314 to 6,516 s each on 4 vCPUs (AMD EPYC, Intel Xeon).", "r²SCAN relaxation, 128 runs (170 atoms): 113 to 1,440 s each on 16 vCPUs (AMD EPYC, Intel Xeon).", "HSE06 single point, 3 runs (170 atoms): 576 to 967 s each on 16 vCPUs (AMD EPYC, Intel Xeon)."]}